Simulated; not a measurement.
{"formula": "SrAl2S4", "space_group": "Cccm", "property": "surface energy and band edges", "of": {"face": "(0 1 1)", "termination": "2 S, with Al at 1.13 Å beneath it as cut"}, "method": {"name": "r²SCAN on a slab, with HSE06 for the band edges that are marked so", "program": "dft", "known_error": "In our tests on ten faces, ionisation energies were on average 0.4 eV off in HSE06 and 0.8 in r²SCAN, and up to 1.1 and 1.7 too low (MgO), and seven faces' affinities 0.3 and 0.4 eV off on average, and up to 0.9 and 1.2; the surface energy is untested."}, "notes": ["The band edges are the crystal's own, and leave out the face's states in the gap.", "The cut breaks 9.0 Sr–S (3.13 to 3.17 Å) bonds per nm², for the two new faces together.", "The slab is bare and stoichiometric. A learned potential (PET-OMat) chose its cut and starting positions, from which r²SCAN relaxed it, with its middle held. A reconstruction may have been missed.", "The remaining notes are on the crystal's structure and ground state.", "A real form can lie above another if it is made at high pressure or temperature. DFT can also misrank two forms, as r²SCAN puts rutile above anatase, and hcp Co above bcc.", "The gap in r²SCAN is typically 20 to 30% too narrow, by our tests."], "caution": "The crystal's structure or ground state is in some doubt; see the notes after the results.", "values": {"surface_energy_J_per_m2": 0.27, "ionisation_energy_eV": 6.94, "electron_affinity_eV": 2.58, "ionisation_energy_hse06_eV": 7.35, "electron_affinity_hse06_eV": 2.34, "gap_at_face_eV": 4.18, "filled_surface_states_above_valence_top_eV": 0.18, "tensile_surface_stress_averaged_over_directions_N_per_m": 0.9, "outer_atoms_move_out_from_slab_middle_A": {"S": 0.06}}, "structure": {"cell": {"a": 5.936, "b": 10.555, "c": 10.584}, "sites": [["Sr", "4a", 0, 0, 0.25], ["Al", "8l", 0.001, 0.2606, 0], ["S", "8k", 0.25, 0.25, 0.1614], ["S", "8l", 0.2337, 0.911, 0]], "relaxed_in": "r²SCAN", "starting_structure": "a calculated one from the Materials Project", "slab": {"atoms": 70, "thickness_A": 18.7, "surface_cell": {"a": 5.94, "b": 14.95, "gamma": 90.0}}}, "ground_state": {"method": "r²SCAN", "program": "dft", "energy_above_hull_meV_per_atom": 9, "magnetic_order": "none"}, "notes_on_the_results": {"notes": ["The remaining notes are on the crystal's structure and ground state.", "The crystal lies 9 meV per atom above another structure of this formula, one from the Materials Project in space group Fddd."]}, "run_times": {"this_property": ["The learned potential PET-OMat, first guess at the structure, which DFT may not use (14 atoms): 8 s on 4 vCPUs (AMD EPYC).", "The learned potential PET-OMat, screening and relaxations of candidate slabs, 3 runs (at most 128 atoms): from 83 s (1 face) to 6.7 min (12 faces) on 16 vCPUs (AMD EPYC), summing to 12 min.", "r²SCAN relaxation in a fixed cell, 6 runs (cell with vacuum): from 21 s (42 atoms, 6 k-points, 4 steps) to 54 s (84 atoms, 3 k-points, 7 steps) on 16 vCPUs (AMD EPYC), summing to 3.8 min.", "r²SCAN single point, 11 runs: from 14 s (56 atoms, 3 k-points, cell with vacuum) to 4.0 min (84 atoms, 30 k-points, cell with vacuum) on 16 vCPUs, summing to 10 min.", "r²SCAN single point, 4 runs: from 12 s (14 atoms, 56 k-points) to 27 s (42 atoms, 3 k-points, cell with vacuum) on 4 vCPUs (AMD EPYC), summing to 86 s.", "r²SCAN single point with band energies, 3 runs (cell with vacuum): from 79 s (70 atoms, 8 k-points, bands at 18 k-points) to 2.0 min (84 atoms, 8 k-points, bands at 14 k-points) on 16 vCPUs (AMD EPYC), summing to 4.7 min.", "r²SCAN single point with band energies (14 atoms, 24 k-points, bands at 1 k-point): 7 s on 4 vCPUs (AMD EPYC).", "HSE06 single point with band energies (14 atoms, 24 k-points, bands at 5 k-points): 11 s on 16 vCPUs (AMD EPYC).", "HSE06 single point, 3 runs (cell with vacuum): from 52 s (42 atoms, 3 k-points) to 1.7 min (56 atoms, 3 k-points) on 16 vCPUs (AMD EPYC), summing to 4.2 min.", "Together these used 9.5 vCPU-hours.", "These runs were for 4 cuts of its faces together."]}}